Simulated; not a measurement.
{"formula": "Y8GaGe3Te4", "space_group": "R-3m", "property": "electric field gradients and quadrupole couplings", "method": {"name": "r²SCAN+rVV10", "program": "dft", "known_error": "In our tests on 74 crystals, none a known magnet or with a U, 83 quadrupole couplings lay typically 10% from the measured ones, but small ones can be far off, and in four salts with nearly degenerate d orbitals Fe's Mössbauer splittings were mostly 1.6 to 3 times too large."}, "notes": ["The gradients are for atoms at rest. Vzz is the tensor's principal value of largest size. A coupling is the size of eQVzz/h, for the isotope's tabulated quadrupole moment Q (Stone, IAEA, INDC(NDS)-0833, 2021). A site's number counts its element's sites in the structure's order.", "Spin–orbit coupling is left out, which can move the gradients at and beside Te. In our tests it moved some heavy elements' by next to nothing, and Bi's in Bi₂Se₃ by over half."], "caution": "Some of these results are doubtful; see the notes after them.", "structure": {"cell": {"a": 8.415, "c": 21.439}, "sites": [["Y", "6c", 0, 0, 0.2607], ["Y", "18h", 0.1658, 0.8342, 0.592], ["Ga", "3a", 0, 0, 0], ["Ge", "9e", 0.5, 0, 0], ["Te", "3b", 0, 0, 0.5], ["Te", "9d", 0.5, 0, 0.5]], "relaxed_in": "r²SCAN+rVV10", "starting_structure": "a calculated one from the Alexandria database"}, "values": {"sites": {"Y1": {"Vzz_1e21_V_per_m2": 0.62, "asymmetry": 0.0}, "Y2": {"Vzz_1e21_V_per_m2": 0.62, "asymmetry": 0.09}, "Ga": {"Vzz_1e21_V_per_m2": -4.77, "asymmetry": 0.0, "Vzz_axis": "along c", "isotope": "69Ga", "quadrupole_coupling_size_MHz": 19.7, "highest_NQR_line_MHz": 9.85}, "Ge": {"Vzz_1e21_V_per_m2": 2.73, "asymmetry": 0.52, "isotope": "73Ge", "quadrupole_coupling_size_MHz": 12.9, "highest_NQR_line_MHz": 2.11}, "Te1": {"Vzz_1e21_V_per_m2": null}, "Te2": {"Vzz_1e21_V_per_m2": -0.89, "asymmetry": 0.03}}}, "ground_state": {"method": "r²SCAN+rVV10", "program": "dft", "energy_above_hull_meV_per_atom": 48, "magnetic_order": "ferromagnetic", "kind_of_order_is_decided_in_this_method": false}, "notes_on_the_results": {"notes": ["The run for the nuclei lost most of the crystal's weak moments, so its values aren't those of the magnetic state.", "In 10²¹ V/m², Vzz comes out as +0.1 (asymmetry 0.00) at Te1. That isn't given as a value, since it changes much with the k-points.", "At Ga, a coarser mesh of k-points changes the gradient by 8%.", "By Löwdin's projections, Ga's p orbital along the axis of Vzz holds 0.99 electrons, and the two across it 0.85 each on average. These counts move charge from anions to cations, so they compare only between sites with like neighbours, and to about 0.03 electron. In our tests an imbalance of under 0.2 electron followed the gradient poorly.", "At Y1, Y2, Ge and Te2, a coarser mesh of k-points may change the gradient by up to a quarter, or by 0.04 × 10²¹ V/m² where it is small.", "The remaining notes are on the crystal's structure and ground state.", "The magnetic order is undecided, since the lowest states are too close to rank with confidence. DFT often gives a metal weak moments that the real one lacks, so this one's may not be real."]}, "run_times": {"this_property": ["r²SCAN+rVV10 single point with electric field gradients, 2 runs (16 atoms, spin-polarised): 59 s (6×6×6 k-mesh) and 98 s (432 k-points) on 16 vCPUs (AMD EPYC).", "r²SCAN+rVV10 single point (16 atoms, 8×8×8 k-mesh, spin-polarised): 98 s on 16 vCPUs (AMD EPYC).", "Together these used 68 vCPU-minutes."]}}